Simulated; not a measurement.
{"material": "amorphous Sn₄₆In₃₉Ga₁₅ oxide", "family": "amorphous oxide semiconductors", "design": {"base": "Sn", "second": "Ga", "second_percent": 15, "third": "In", "third_percent": 39, "fourth": null, "fourth_percent": 0}, "nominal_atomic_percent": {"Ga": 5.49, "In": 14.29, "O": 63.37, "Sn": 16.85}, "method": "The learned potential PET-MAD-S 1.6 cooled 6 melts of about 101 atoms (starting temperature 3500 to 3700 K) at 77 to 720 K/ps, with its pressure corrected to DFT's, to 45% of their starting temperature, and then to 300 K in a few ps. r²SCAN+rVV10 then relaxed each glass's atoms and volume at 0 K. Springs kept the hot anions from pairing. So fast a quench leaves more disorder than a real glass has, and the composition may really crystallise or unmix. VASP then calculated the cells in r²SCAN+rVV10 at one k-point, without spin. A cell counts as relaxed if no force is over 0.15 eV/Å. A learned potential proposes how the ions follow a strain or a field, and directions in which it slides are pinned. That can leave one cell's modulus a fifth too high. The moduli are Voigt's averages, an upper bound. Neighbours are counted within 1.32 times the cation's usual distance to its three nearest anions, and their means are over the cations. The mean bond length averages each kind of bond's median. The formation energy is from the elements' crystals and molecules, whose runs had their own cutoff and k-meshes, with no correction. The electrons' responses are plain r²SCAN's. ε∞ is from our DFT code, by perturbation theory on a 3×3×3 mesh, with the cells as VASP had relaxed them. The ions' part of κ is VASP's, with Born charges from a finite field at one k-point. The spectrum is VASP's, of independent electrons on a 3×3×3 mesh, with the empty bands raised by HSE06's shift. Tauc's line is fitted where α is 30,000 to 200,000 per cm, and no gap is given where it ends well below the cells' lowest transitions. The index is at 633 nm, from our DFT code's ε∞, with that spectrum's dispersion.", "check_against_measurements": {"summary": "Against measurements on dense films and bulk glasses of oxides and oxynitrides, this method's mean error, and its root-mean-square error in a change, were: density 1% low and 5% (45 cases); Young's modulus 18% low and 21% (29 cases); index 1% high and 3% (34 cases); dielectric constant κ 3% low and 37% (76 cases); Tauc gap 13% low and 23% (31 cases, and 1 with no value). Over amorphous materials of all sorts, they were 1% high and 2% for 50 bond lengths, and 1% high and 13% for 53 coordination numbers. No formation energy or thermal conductivity was compared. Those cases had ε∞ from VASP's finite field at one k-point, so the index and κ with our DFT code's ε∞ haven't been compared with measurements.", "properties": {"density": {"bar": "met", "least_change_taken_as_resolved": "12%"}, "Young's modulus": {"bar": "missed, with an error in a change of 21% (23% among films), against a bar of 11% and 64% for predicting no change", "least_change_taken_as_resolved": "26%"}, "refractive index": {"bar": "missed, with an error in a change of 4.1% among films, against a bar of 3.5% and 19% for predicting no change", "least_change_taken_as_resolved": "7%"}, "dielectric constant κ": {"bar": "missed, with an error in a change of 37% (45% among films), against a bar of 15% and 90% for predicting no change", "least_change_taken_as_resolved": "57%"}, "mean bond length": {"bar": "missed, with an error in a change of 2.7% among films, against a bar of 2% and 22% for predicting no change", "least_change_taken_as_resolved": "4%"}, "mean coordination number": {"bar": "missed, with an error in a change of 13% (15% among films), against a bar of 10% and 69% for predicting no change", "least_change_taken_as_resolved": "17%"}}}, "density_g_per_cm3": {"mean": 6.555, "standard_error": 0.067, "cells": 6}, "youngs_modulus_gpa": {"mean": 114.923, "standard_error": 4.845, "cells": 6}, "refractive_index": {"mean": 2.135, "standard_error": 0.019, "cells": 4}, "static_dielectric_constant": {"mean": 15.61, "standard_error": 1.157, "cells": 4}, "tauc_gap_ev": {"mean": 2.251, "standard_error": 0.066, "cells": 4}, "mean_coordination": {"mean": 5.739, "standard_error": 0.052, "cells": 6}, "mean_bond_length_angstrom": {"mean": 2.093, "standard_error": 0.006, "cells": 6}, "formation_energy_ev_per_atom": {"mean": -1.797, "standard_error": 0.005, "cells": 6}, "reuss_lower_bound_on_youngs_modulus_gpa": 103.897, "neighbours": {"Ga": {"O": {"number": 4.667, "median_distance_angstrom": 1.898}}, "In": {"O": {"number": 5.931, "median_distance_angstrom": 2.178}}, "O": {"Ga": {"number": 0.401, "median_distance_angstrom": 1.898}, "In": {"number": 1.344, "median_distance_angstrom": 2.178}, "Sn": {"number": 1.573, "median_distance_angstrom": 2.069}}, "Sn": {"O": {"number": 5.922, "median_distance_angstrom": 2.069}}}, "spectrum": {"note": "Near and below the gap it includes the defect states that so fast a quench leaves.", "photon_energy_ev": [1.3, 1.8, 2.3, 2.8, 3.3, 3.8, 4.3, 4.8, 5.3], "epsilon_2": [0.0, 0.0, 0.046, 0.155, 0.395, 0.811, 1.152, 1.385, 1.555]}, "notes_on_the_results": {"remarks": ["1 of the 6 melts showed Bragg peaks at first, and ended amorphous only when cooled again, faster.", "HSE06's highest filled and lowest empty levels at Γ, which may be a defect's, lie 2.14, 2.12, 2.16, 2.24 eV apart in the cells. It puts the six levels on each side of the gap 1.11 eV further apart, on average, than r²SCAN does.", "Tauc's line is fitted to the cells' mean r²SCAN spectrum of independent electrons, raised by that much, where α is 30,000 to 200,000 cm⁻¹. α first reaches 10,000 cm⁻¹ at 2.85 eV and 100,000 cm⁻¹ at 4.20 eV.", "The cells' own indices are 2.133, 2.082, 2.160, 2.163, and those cells' mean density is 6.578 g/cm³."]}, "run_times": ["r²SCAN response to a field in our DFT code, 4 runs (101 atoms): 29 to 32 s each on one H100."]}